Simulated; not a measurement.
{"formula": "Cs2SnAs2S6", "space_group": "P-3m1", "property": "effective masses", "method": {"name": "r²SCAN+rVV10 without spin–orbit coupling or phonons, as the bare bands' conductivity masses, averaged over each edge's carriers at 300 K", "program": "The DFT code and BoltzTraP2 26.3.1"}, "notes": ["A carrier's mass is the harmonic mean over directions.", "The distance to the next band is the least at one k-point, among the states within 0.1 eV of the edge."], "caution": "Some of these results are doubtful; see the notes after them.", "values": {"electron_mass_mₑ": 0.25, "electron_masses_by_direction_mₑ": {"in the ab plane": 0.17, "along c": 5.1}, "electron_density_of_states_mass_mₑ": 0.55, "effective_density_of_conduction_states_at_300_K_per_cm3": 1e+19, "conduction_bottom_at": "Γ", "distance_to_the_next_conduction_band_eV": 1.47, "hole_mass_mₑ": 0.89, "hole_masses_by_direction_mₑ": {"in the ab plane": 0.61, "along c": 19}, "hole_density_of_states_mass_mₑ": 1.5, "effective_density_of_valence_states_at_300_K_per_cm3": 4.4e+19, "valence_top_at": "Γ", "distance_to_the_next_valence_band_eV": 0.28}, "structure": {"cell": {"a": 6.781, "c": 7.789}, "sites": [["Cs", "2d", "1/3", "2/3", 0.3915], ["Sn", "1a", 0, 0, 0], ["As", "2d", "1/3", "2/3", 0.9299], ["S", "6i", 0.1676, 0.8324, 0.7856]], "relaxed_in": "r²SCAN+rVV10", "starting_structure": "a calculated one, made by putting other elements into a structure from the Materials Project or the Crystallography Open Database and relaxing it with the learned potential PET-OMat"}, "ground_state": {"method": "r²SCAN+rVV10", "program": "dft", "energy_above_hull_meV_per_atom": 0, "magnetic_order": "none"}, "notes_on_the_results": {"notes": ["The gap of these bands, 0.61 eV, is well under HSE06's with spin–orbit coupling, 1.21, so a light band's mass is probably too light.", "The remaining notes are on the crystal's structure and ground state.", "The crystal's relaxation began in space group P-3 with 11 atoms in the primitive cell, and ended within 0.03 Å of the higher symmetry of space group P-3m1.", "At its size, the gap in r²SCAN+rVV10 is typically 20 to 40% too narrow, by our tests, and can be under half the real one."], "on_the_method": {"known_error": "These bands' gap is far from HSE06's, which our tests don't cover, and a light band's mass can then be off by a factor of two or more."}}, "run_times": {"this_property": ["r²SCAN+rVV10 single point with band energies, 6 runs (11 atoms, 81 k-points): from 7 s (bands at 36 k-points) to 21 s (bands at 320 k-points) on 16 vCPUs, summing to 71 s.", "r²SCAN+rVV10 single point with band energies (11 atoms, 81 k-points, bands at 1 k-point): 15 s on 4 vCPUs (Intel Xeon).", "BoltzTraP2, band interpolation and Boltzmann transport (11 atoms, 3 bands, 465 irreducible k-points): 15 s on 4 vCPUs (AMD EPYC).", "Together these used 21 vCPU-minutes."]}}